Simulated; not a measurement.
{"formula": "K2LaCeTe4", "space_group": "P2/m", "property": "magnetic ground state among collinear orders", "method": {"name": "r²SCAN+rVV10", "program": "dft", "known_error": "On compounds of Ce, Yb and the actinides in our tests, it told rightly whether a magnet has a net moment or is an antiferromagnet in 29 of 41, and gave moments to 30 of 43 that have no magnetic order. Its competing phases and elements may have used any of our builds. Put on one zero, their energies agreed within 0.13 meV per atom in nine of ten, but about one magnetic run in fifty ended in another state."}, "notes": ["The moments are spins alone, and a site's is that within a sphere whose radius is about 0.4 of its atom's shortest bond.", "The values with spin–orbit coupling rest on a further run, with no atom moved and the spins started along c. All the others leave it out. A small change in Ce's spin doesn't show that the coupling matters little.", "r²SCAN leaves the 4f electron of trivalent Ce at the Fermi level, which can make an insulator a metal. A partly filled 4f shell has several states in r²SCAN, and a calculation can end in one that is up to 0.1 eV per atom above the lowest.", "The moment on Ce is the spin alone, without the orbital moment, which opposes the spin and is usually larger."], "caution": "Some of these results are doubtful; see the notes after them.", "structure": {"cell": {"a": 8.081, "b": 4.666, "c": 8.51, "beta": 108.45}, "sites": [["K", "1a", 0, 0, 0], ["K", "1e", 0.5, 0.5, 0], ["La", "1f", 0, 0.5, 0.5], ["Ce", "1g", 0.5, 0, 0.5], ["Te", "2m", 0.2421, 0, 0.7202], ["Te", "2n", 0.2624, 0.5, 0.281]], "relaxed_in": "r²SCAN+rVV10", "starting_structure": "a calculated one from the Alexandria database"}, "values": {"magnetic_order": "antiferromagnetic", "kind_of_order_is_decided_in_this_method": true, "net_moment_μB_per_formula_unit": 0.0, "site_moments_μB": {"Ce": [1.05, -1.05]}, "with_spin_orbit": {"sizes_of_spin_moments_μB": {"Ce": 1.04}}, "without_it_on_the_same_k_points": {"sizes_of_spin_moments_μB": {"Ce": 1.05}}, "list_of_orders": [{"order": "the ground state's order (spins opposed in all of the Ce–Ce pairs at 4.67 Å, none at 8.08 Å and none at 8.51 Å)", "energy_meV_per_magnetic_atom": -0.7}, {"order": "spins opposed in all of the Ce–Ce pairs at 4.67 Å, none at 8.08 Å and all at 8.51 Å", "energy_meV_per_magnetic_atom": -0.6}, {"order": "spins opposed in all of the Ce–Ce pairs at 4.67 Å, all at 8.08 Å and none at 8.51 Å", "energy_meV_per_magnetic_atom": -0.5}, {"order": "spins opposed in all of the Ce–Ce pairs at 4.67 Å, all at 8.08 Å and all at 8.51 Å", "energy_meV_per_magnetic_atom": -0.5}, {"order": "parallel spins", "energy_meV_per_magnetic_atom": 0}]}, "ground_state": {"method": "r²SCAN+rVV10", "program": "dft", "energy_above_hull_meV_per_atom": 0}, "notes_on_the_results": {"notes": ["By their coarse meshes of k-points, the list's energies can be several meV off.", "The lowest orders that were compared lie within 1 meV per magnetic atom of each other, so in this method the crystal would order only below about 10 K, if at all, unless other pairs of spins couple more strongly.", "Spins are opposed in all of the Ce–Ce pairs at 4.67 Å. The spins form alternating (010) layers, 4.7 Å apart.", "This is the lowest state found from nine collinear starts. The list's distances and energies, per Ce, are from rougher runs with fewer k-points, on the structure relaxed from parallel spins. With the full k-points, and relaxed only where that promised a gain, this state lies 0.7 meV per Ce below parallel spins. Relaxing this order promised next to no gain, so its structure is the one to which the parallel start relaxed. The list leaves out further states, from −0.1 up.", "Beside the open 4f shell of trivalent Ce, the gap in r²SCAN+rVV10 usually opens at the 4f levels, and one of this size was typically a third of HSE06's in our tests."]}}